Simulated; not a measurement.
{"material": "amorphous ZrSiO₄", "defect": "Hf in place of Zr", "method": "These results are calculated by density functional theory, in the hybrid HSE06 unless a key names another functional. The film is modelled by 6 periodic cells, with no surface, which were chosen from 8 for a low energy, a wide gap and few dangling bonds. First the learned potential PET-MAD-S 1.6 quenched them from the melt at about 70 K/ps, with springs to keep hot anions from pairing. r²SCAN then aged each by keeping whichever of over 100 local disturbances lowered it, and r²SCAN+rVV10 relaxed it to zero stress. Plain r²SCAN then relaxed its atoms once more. Each site is a random Zr atom of a cell. The film only relaxes about the defect, and isn't melted or annealed with it, so an impurity that was there during growth may be bonded otherwise. Our plane-wave PAW DFT code relaxed each charge at fixed volume and spin, first in r²SCAN (500 eV) from distorted starts and from the neighbouring charges' structures, and then in HSE06 (450 eV) from the best of those, at Γ. Spin–orbit coupling and zero-point motion are left out. Charged cells have Kumagai and Oba's correction, and vertical levels that of Gake et al., both in our own code, with the film's dielectric constants from perturbation theory in r²SCAN, at Γ in one to three of its cells.", "known_error": "In our tests, mostly on vacancies, H and main-group guests in oxides and nitrides, a site's thermodynamic level in HSE06 moved by 0.05 eV in VASP at the same structures (root mean square), by 0.2 in a cell four times as large, and by 0.2 with 60% more starts, which moved a mean of six sites by 0.1. Most hardly moved, and a few by 1 eV or more. Those starts moved HSE06's vertical levels by 0.4 eV, and formation energies in both HSE06 and r²SCAN by 0.2, apart from two sites in Si₃N₄. Where we compared them, HSE06's gaps of such cells lay from about 1.5 eV under measured ones (SiO₂ and AlN) to about 1 over (Nb₂O₅), so whether a level near an edge is in a real film's gap isn't settled.", "check_against_measurements": "In HSE06, eleven vertical levels in amorphous oxides were 0.9 eV from measured absorption, photoemission and detrapping energies (root mean square), which misses our bar of 0.6, though an absorption also has the attraction that these leave out. The error in a change was 1.2 eV, against 2.1 for predicting none. HSE06's thermodynamic levels in two silicate glasses failed against redox potentials in melts: under 80% of pairs were in order, and changes were worse than predicting none. A melt compensates each charge and these cells don't, and the errors follow the defect's charge, by about 1 eV for each unit.", "definitions": "A level is the Fermi level at which two relaxed charges are equal in energy, whatever barrier lies between them. A vertical level keeps the atoms of its first charge, and has no attraction between electron and hole. Each method's edges are its own highest filled and lowest empty levels of the same cell with nothing added. They can be tail states, and they and the film's own traps can lie on the miscoordinated atoms that a fast quench leaves. U is the level at which a charge gains an electron less that at which it loses one. It is given only at sites where every carrier is on or beside the defect, and the spin on the Hf changes in both steps with no bond between anions made or broken, so its mean needn't be the difference of the mean levels. A carrier counts as spread if under about half of it lies in a sphere of 15 atoms' volume. So small a cell can't hold a shallow, hydrogen-like state. A state with no unpaired electron is spin-restricted. Each method has its own state of each charge, which is the lowest that it found, except that one with a spread carrier has to be 0.7 eV lower to count, and one with a carrier trapped elsewhere 0.5 eV. Charges that weren't tried can be lower, as the film itself can trap further carriers. A bond is any contact within 0.45 Å of the covalent radii's sum that no third atom bridges at over 80°. Formation energies have the Fermi level at the method's own valence edge, and exchange atoms with hcp Hf and ω-Zr. They leave out what the glass itself gained, where undoing the defect shows a gain. If the Hf held all the change, its formal valence would be the charge plus 4. An atom's spin or share is that in its Voronoi cell.", "charges_tried": ["+1", "0", "−1"], "site": "2 of 6", "place_angstrom": [7.64, 8.94, 3.62], "bonds_of_the_Zr_that_was_there_in_r2scan": "O at 2.09, O at 2.10, O at 2.15, O at 2.17, O at 2.21, O at 2.23, O at 2.39 Å", "the_host_cells_atoms_by_number_of_bonds_in_r2scan": {"O": {"2": 32, "3": 39, "4": 1}, "Si": {"4": 18}, "Zr": {"5": 3, "6": 7, "7": 8}}, "structure_before_relaxing_made_from_the_r2scan_host": {"lattice_angstrom": [[11.028, 0.114, 0.381], [0.112, 11.26, 0.017], [0.367, 0.01, 11.612]], "positions_angstrom": {"O1": [5.9, 6.84, 2.68], "O2": [11.51, 11.15, 10.94], "O3": [-0.08, 6.08, 7.48], "O4": [7.45, 10.49, 5.19], "O5": [1.99, 9.55, 8.91], "O6": [4.42, 2.88, 4.65], "O7": [8.17, 1.47, 6.29], "O8": [6.18, 8.03, 11.2], "O9": [11.1, 9.07, 1.96], "O10": [3.85, 5.33, 5.72], "O11": [1.14, 10.84, 6.61], "O12": [5.14, 4.31, 2.47], "O13": [6.89, -0.25, 10.3], "O14": [5.23, 5.64, 10.82], "O15": [6.33, 10.91, 7.71], "O16": [4.76, 4.67, 8.41], "O17": [9.39, 10.22, 3.48], "O18": [1.28, 6.15, 5.4], "O19": [2.7, 10.31, 11.41], "O20": [9.18, 3.65, 7.45], "O21": [5.06, 1.32, 9.52], "O22": [7.92, 8.37, 1.56], "O23": [2.5, 5.04, 3.43], "O24": [4.96, 10.0, 1.11], "O25": [2.21, 4.19, 0.99], "O26": [0.69, 2.37, -0.25], "O27": [0.73, 9.95, 4.07], "O28": [0.64, 6.53, 1.48], "O29": [8.57, 1.56, 2.5], "O30": [10.12, 5.06, 4.32], "O31": [0.73, 7.97, 10.87], "O32": [3.21, 3.15, 10.12], "O33": [4.71, 0.4, 5.49], "O34": [3.58, 7.67, 10.35], "O35": [8.69, 6.06, 6.06], "O36": [5.48, 9.4, 3.85], "O37": [2.67, 9.38, 2.21], "O38": [9.8, 10.63, 6.08], "O39": [6.49, 1.42, 3.72], "O40": [2.38, 7.22, 7.5], "O41": [5.49, 8.11, 7.44], "O42": [6.31, 1.74, 0.93], "O43": [1.35, 2.84, 3.07], "O44": [0.28, 8.41, 6.22], "O45": [6.96, 8.01, 5.37], "O46": [8.93, 7.3, 3.62], "O47": [3.3, 7.43, 4.28], "O48": [8.22, 8.9, 7.86], "O49": [6.65, 3.68, 10.05], "O50": [3.56, 2.24, 7.54], "O51": [9.72, -0.35, 8.96], "O52": [9.34, 9.4, 11.16], "O53": [7.37, 5.11, 3.98], "O54": [0.77, 3.35, 5.64], "O55": [2.47, 0.75, 9.19], "O56": [6.58, 3.38, 6.86], "O57": [9.16, 0.73, 11.39], "O58": [6.99, 6.0, 8.78], "O59": [2.14, 1.23, 4.93], "O60": [10.07, 3.92, 1.77], "O61": [9.07, 3.21, 11.47], "O62": [11.26, 11.65, 2.22], "O63": [9.76, 5.94, 11.79], "O64": [7.19, 10.71, 2.08], "O65": [4.05, 1.13, 2.92], "O66": [3.71, 9.79, 6.68], "O67": [3.67, 7.16, 1.07], "O68": [7.88, 1.68, 8.68], "O69": [7.44, 4.88, 1.45], "O70": [4.62, 10.0, 9.46], "O71": [3.1, 1.89, 0.81], "O72": [10.48, 1.61, 4.68], "Si73": [2.78, 5.98, 4.74], "Si74": [9.98, 10.76, 10.54], "Si75": [8.7, 5.94, 4.43], "Si76": [4.84, 7.13, 11.24], "Si77": [7.92, 2.66, 7.37], "Si78": [7.03, 1.06, 2.18], "Si79": [4.93, 1.39, 4.27], "Si80": [2.52, 2.94, 11.58], "Si81": [6.42, 5.31, 2.64], "Si82": [0.9, 2.18, 4.51], "Si83": [8.86, 4.54, 0.78], "Si84": [5.93, 5.01, 9.49], "Si85": [1.97, 10.68, 10.0], "Si86": [0.98, 7.07, 6.77], "Si87": [5.77, 11.04, 9.24], "Si88": [3.6, 1.94, 9.15], "Si89": [0.27, 9.91, 5.64], "Si90": [10.96, 10.26, 3.03], "Zr91": [4.66, 3.81, 6.65], "Zr92": [7.49, 2.06, 10.69], "Zr93": [2.79, 0.36, 6.58], "Zr94": [4.33, 8.17, 2.81], "Zr95": [1.81, 8.16, 0.52], "Zr96": [3.41, 11.06, 1.43], "Zr97": [10.44, 4.83, 6.52], "Zr98": [10.13, 1.74, 1.04], "Zr99": [8.72, 0.71, 4.54], "Zr100": [6.85, 9.54, 0.31], "Zr101": [3.47, 3.27, 2.59], "Zr102": [0.59, 4.82, 2.38], "Zr103": [3.64, 8.48, 8.39], "Zr104": [9.83, 7.77, 0.8], "Zr105": [5.68, 9.64, 5.95], "Zr106": [8.45, 10.87, 7.6], "Zr107": [7.38, 7.28, 7.28], "Hf108": [7.64, 8.94, 3.62]}}, "gap_in_hse06_ev": 5.5, "gap_in_r2scan_ev": 4.24, "levels": [{"charges": "+1/0", "above_valence_edge_in_hse06_ev": 0.9, "below_conduction_edge_in_hse06_ev": 4.6, "above_valence_edge_in_r2scan_ev": 0.2, "notes_on_hse06": ["Here the spin changes on the atoms beside the Hf, and hardly on the Hf itself."]}, {"charges": "0/−1", "above_valence_edge_in_hse06_ev": 5.06, "below_conduction_edge_in_hse06_ev": 0.43, "above_valence_edge_in_r2scan_ev": 4.23, "notes_on_hse06": ["Here a carrier lies mainly on the film's atoms beyond the defect's first neighbours at charge −1, in a trap that the film has anyway or that the defect made."]}], "vertical_levels": [{"from_charge": "+1", "to_charge": "0", "above_valence_edge_in_hse06_ev": 2.75, "below_conduction_edge_in_hse06_ev": 2.74}, {"from_charge": "0", "to_charge": "+1", "above_valence_edge_in_hse06_ev": -0.4, "below_conduction_edge_in_hse06_ev": 5.89, "notes_on_hse06": ["Here it lies within the valence band."]}], "states_in_hse06": [{"charge": "+1", "unpaired_electrons": 1, "carriers": "on or beside the defect", "lowest_of_the_charges_tried_at_fermi_levels": "below 0.90 eV", "formation_energy_in_r2scan_ev": -0.29, "correction_included_in_hse06_ev": 0.22, "bonds_of_the_added_Hf": "O at 2.05, O at 2.09, O at 2.10, O at 2.12, O at 2.19, O at 2.25, O at 2.28 Å", "atoms_with_most_spin": [{"atom": "O4", "spin": 0.51, "from_the_added_atom_angstrom": 2.3, "bonds": "Zr at 2.12, Zr at 2.22, Hf at 2.28, Zr at 2.73 Å"}, {"atom": "O45", "spin": 0.48, "from_the_added_atom_angstrom": 2.1, "bonds": "Hf at 2.12, Zr at 2.17, Zr at 2.19 Å"}], "other_minima": [{"uncorrected_energy_over_this_in_hse06_ev": 0.31, "unpaired_electrons": 1}], "unpaired_electrons_tried_in_either_method": [1], "starts": {"HSE06": 3, "r²SCAN": 8}, "largest_force_ev_per_angstrom": 0.027, "relaxed_positions_of_atoms_that_moved_over_0.15_angstrom": {"O45": [7.3, 8.39, 5.48], "O48": [8.25, 8.93, 8.07], "Zr107": [7.44, 7.35, 7.4]}}, {"charge": "0", "unpaired_electrons": 0, "lowest_of_the_charges_tried_at_fermi_levels": "above 0.90 eV and below 5.06 eV", "formation_energy_in_r2scan_ev": -0.09, "bonds_of_the_added_Hf": "O at 2.07, O at 2.10, O at 2.14, O at 2.14, O at 2.19, O at 2.19, O at 2.36 Å", "unpaired_electrons_tried_in_either_method": [0], "starts": {"HSE06": 2, "r²SCAN": 7}, "largest_force_ev_per_angstrom": 0.007}, {"charge": "−1", "unpaired_electrons": 1, "carriers": "some trapped elsewhere in the film", "lowest_of_the_charges_tried_at_fermi_levels": "above 5.06 eV", "formation_energy_in_r2scan_ev": 4.14, "correction_included_in_hse06_ev": 0.07, "bonds_of_the_added_Hf": "O at 2.06, O at 2.11, O at 2.12, O at 2.15, O at 2.19, O at 2.21, O at 2.34 Å", "atoms_with_most_spin": [{"atom": "Zr102", "spin": 0.69, "from_the_added_atom_angstrom": 5.7, "bonds": "O at 1.99, O at 2.23, O at 2.24, O at 2.27, O at 2.27, O at 2.29 Å"}], "unpaired_electrons_tried_in_either_method": [1], "starts": {"HSE06": 2, "r²SCAN": 9}, "largest_force_ev_per_angstrom": 0.032, "relaxed_positions_of_atoms_that_moved_over_0.15_angstrom": {"O24": [5.03, 10.31, 0.87], "O60": [9.93, 3.89, 1.84], "Zr94": [4.28, 8.05, 2.89]}}]}